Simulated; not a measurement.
{"formula": "Zr3Zn2", "space_group": "P4/mmm", "property": "optical response and colour of a metal", "method": {"name": "r²SCAN", "program": "dft", "known_error": "In our tests on 21 metals, its reflectance near 633 nm missed the measured one by 4 percentage points in the median, but by 19 to 28 in copper, TiN and AuAl₂, and in an earlier test by 38 in VN."}, "notes": ["The spectrum is that of independent particles, without local fields or spin–orbit coupling. The free electrons' damping isn't calculated, but taken as 0.1 eV. The transitions between bands are smeared by 0.1 eV, and their lifetimes, which would smooth peaks and dips, are left out.", "A reflectance is a flat surface's at normal incidence, and the colour is that of its mirror reflection in daylight. They and ε are means over polarisations. The film is free-standing and has that mean ε, and the sunlight is AM1.5G. The sphere is far smaller than the wavelength, and a value for a range is a mean over photon energy.", "The lowest plasmon is taken as the first energy at which ε₁ rises through zero with an ε₂ under 2, or under 5 if that zero is sharp. The strongest peak of energy loss can lie far higher. Over 8 eV ε₁ often grazes zero, so the plasmon can be many eV wide, and another zero could have counted. Its energy hasn't been tested against measurement."], "caution": "The crystal's structure or ground state is in some doubt; see the notes after the results.", "values": {"unscreened_plasma_energy_of_free_electrons_eV": 2.8, "least_unscreened_plasma_energy_over_polarisations_eV": 1.39, "polarisation_of_plasmon_and_onset": "across c", "lowest_plasmon_eV": 15.47, "interband_onset_eV": null, "reflectance_percent": {"450 nm": 54, "550 nm": 55, "633 nm": 55, "650 nm": 54}, "permittivity_at_633_nm": {"ε1": 4.2, "ε2": 25}, "interband_ε2": {"0.5 eV": 53, "0.75 eV": 54, "1 eV": 31, "1.25 eV": 26, "1.5 eV": 25, "2 eV": 25, "3 eV": 17, "5 eV": 7.9}, "colour_CIELAB": {"L*": 79, "a*": 0, "b*": 1, "C*": 1}, "sunlight_absorbed_by_an_opaque_piece_percent": 43, "daylight_through_a_10_nm_film_percent": 20, "width_of_hyperbolic_range_eV": 0.0, "absorption_of_a_small_sphere_in_water_um2_per_um3": {"400 to 700 nm": 13, "700 to 1350 nm": 5.1}, "mean_interband_ε2_from_800_to_2500_nm": 37}, "structure": {"cell": {"a": 3.304, "c": 17.812}, "sites": [["Zr", "1a", 0, 0, 0], ["Zr", "1d", 0.5, 0.5, 0.5], ["Zr", "2g", 0, 0, 0.1888], ["Zr", "2g", 0, 0, 0.3798], ["Zn", "2h", 0.5, 0.5, 0.0941], ["Zn", "2h", 0.5, 0.5, 0.2833]], "relaxed_in": "r²SCAN", "starting_structure": "a calculated one from the Alexandria database"}, "ground_state": {"method": "r²SCAN", "program": "dft", "energy_above_hull_meV_per_atom": 14, "magnetic_order": "none"}, "notes_on_the_results": {"notes": ["The free electrons' plasma energy is 2.80 eV (3.3 across c and 1.4 along c). The plasmon is given for light polarised across c, where the crystal conducts best. That polarisation's ε₁ first rises through zero at 0.54 eV, but with an ε₂ of 43 that is too damped to count as a plasmon. The lowest zero that is sharp, or has little loss, is the plasmon at 15.47 eV.", "Up to 8 eV, the mean ε₂ of the transitions between bands has a local peak of 7.6 at 7.7 eV. For light polarised across c, the ε₂ of the transitions between bands is already over 1 at 0.3 eV, the lowest energy that is looked at, so no onset is given. A clear window, in which it stays under 1 just above the plasmon, is looked for only where the plasmon lies under 5 eV.", "The absorption of a small sphere of it in water has no strong, clear peak between 0.5 and 5 eV, but rises to 68 μm² per μm³ by 5 eV. The sphere's plasmon needs ε₁ near −3.5 and a small ε₂.", "From 2.47 eV to 2.77 eV, ε₁ is negative for one polarisation and positive for another, and that is the widest of several such stretches. But to count as hyperbolic it has to be larger in size than ε₂ in both, and no such range is 0.05 eV wide. Within that stretch it comes nearest at 2.56 eV, where ε is −1.7 + 20i across c and 0.91 + 17i along c.", "The remaining notes are on the crystal's structure and ground state.", "Learned potentials relaxed some other structures of this formula and put them higher, and DFT didn't calculate them, so one may still be lower."]}, "run_times": {"this_property": ["r²SCAN single point with independent-particle optics (10 atoms, 324 k-points, 162-point k-mesh for the optics, 148 bands, k·p interpolation between the k-points): 83 s on 4 vCPUs (AMD EPYC)."]}}